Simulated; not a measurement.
{"formula": "La4In2C", "space_group": "I4_1/amd", "property": "Bader charges", "method": {"name": "r²SCAN, with Bader's analysis of the density", "program": "our DFT code", "known_error": "In our tests on over 100 crystals, our DFT code's and VASP's mean charges of an element differed by 0.01 e in the median, and by about 0.3 e at most, in perchlorates, where our DFT code's match a calculation with all the electrons."}, "notes": ["Sites are numbered by element in the order of the structure's list, and are given only where an element's atoms differ by 0.05 e or more.", "A Bader charge is not an oxidation state: in a salt it's usually smaller, and in an alloy it also counts how the atoms share the space.", "Our own script averages the atoms' charges, and gives any maximum of the density on a bond between two like atoms of a non-metal or metalloid to those atoms.", "Electrons between the atoms, as in an electride, count as an atom's unless the density has a maximum there."], "values": {"mean_charges_e": {"La": 1.2, "In": -1.4, "C": -2.01}, "charges_of_unlike_sites_e": {"La1": 1.25, "La2": 1.16}, "mean_basin_volumes_Å3": {"La": 26.0, "In": 41.1, "C": 17.1}}, "structure": {"origin_choice": 2, "cell": {"a": 5.234, "c": 29.712}, "sites": [["La", "8e", 0, 0.25, 0.1245], ["La", "8e", 0, 0.25, 0.7907], ["In", "8e", 0, 0.25, 0.2907], ["C", "4a", 0, 0.75, 0.125]], "relaxed_in": "r²SCAN", "starting_structure": "a calculated one, made by putting other elements into a structure from the Materials Project or the Crystallography Open Database and relaxing it with the learned potential PET-OMat"}, "ground_state": {"method": "r²SCAN", "program": "our DFT code", "energy_above_hull_meV_per_atom": 39, "magnetic_order": "none"}, "run_times": {"this_property": ["Our DFT code, r²SCAN single point with Bader charges (14 atoms, 256 k-points): 50 s on 4 vCPUs (AMD EPYC)."]}}